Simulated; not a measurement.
{"formula": "VPdAl2", "space_group": "P4/mmm", "property": "magnetic ground state among collinear orders", "method": {"name": "r²SCAN", "program": "dft", "known_error": "On metals of V to Ni other than oxides and halides in our tests, it told rightly whether a magnet has a net moment or is an antiferromagnet in 82 of 96, made strong magnets' net moments 14% too large on average, and gave moments to 13 of 22 that have no magnetic order. Its competing phases and elements may have used any of our builds. Put on one zero, their energies agreed within 0.13 meV per atom in nine of ten, but about one magnetic run in fifty ended in another state."}, "notes": ["The moments are spins alone, and a site's is that within a sphere whose radius is about 0.4 of its atom's shortest bond.", "Plain r²SCAN's moments in the antiferromagnetic metals that we tested were about right where the measured ones are large, but 1 to 2 μB too high where those are about 2 μB or less. Plain r²SCAN also gives moments, small or large, to many metals that have no magnetic order."], "caution": "Some of these results are doubtful; see the notes after them.", "values": {"magnetic_order": "antiferromagnetic", "kind_of_order_is_decided_in_this_method": true, "net_moment_μB_per_formula_unit": 0.0, "site_moments_μB": {"V": [1.48, -1.48], "Pd": [0.09, -0.09]}, "list_of_orders": [{"order": "the ground state's order (spins opposed in all of the V–V pairs at 2.80 Å and none at 7.40 Å)", "energy_meV_per_magnetic_atom": -83}, {"order": "spins opposed in half of the V–V pairs at 2.80 Å and all at 7.40 Å (0.9 μB on V)", "energy_meV_per_magnetic_atom": -30}, {"order": "no moments", "energy_meV_per_magnetic_atom": 0}, {"order": "spins opposed in all of the V–V pairs at 2.80 Å and all at 7.40 Å (0.2 μB on V)", "energy_meV_per_magnetic_atom": 4.0}]}, "structure": {"cell": {"a": 2.797, "c": 7.397}, "sites": [["V", "1a", 0, 0, 0], ["Pd", "1b", 0, 0, 0.5], ["Al", "2h", 0.5, 0.5, 0.2621]], "relaxed_in": "r²SCAN", "starting_structure": "a calculated one from the Alexandria database"}, "ground_state": {"method": "r²SCAN", "program": "dft", "energy_above_hull_meV_per_atom": 61}, "notes_on_the_results": {"notes": ["By their coarse meshes of k-points, the list's energies can be several meV off.", "Spins are opposed in all of the V–V pairs at 2.80 Å and in none at 3.95 Å. The spins form alternating (110) layers, 2.0 Å apart.", "This is the lowest state found from 13 collinear starts. The list's distances and energies, per V, are from rougher runs with fewer k-points, on one structure close to the final one. With the two compared states relaxed and with the full k-points, this state lies 61 meV per V below parallel spins.", "In the relaxed state with parallel spins, an ion's moment is under half of its size here, so that difference isn't a coupling of the spins."]}}